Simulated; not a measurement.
{"formula": "Mg14NiMnO16", "space_group": "Pmmm", "property": "Bader charges", "method": {"name": "r²SCAN+U (U = 2.4 eV on Ni and 1.7 eV on Mn), with Bader's analysis of the density", "program": "our DFT code", "known_error": "In our tests on over 100 crystals, our DFT code's and VASP's mean charges of an element differed by 0.01 e in the median, and by about 0.3 e at most, in perchlorates, where our DFT code's match a calculation with all the electrons."}, "notes": ["Sites are numbered by element in the order of the structure's list, and are given only where an element's atoms differ by 0.05 e or more.", "A Bader charge is not an oxidation state: in a salt it's usually smaller, and in an alloy it also counts how the atoms share the space.", "Our own script averages the atoms' charges, and gives any maximum of the density on a bond between two like atoms of a non-metal or metalloid to those atoms.", "The remaining notes are on the crystal's structure and ground state.", "In our tests on oxides, the gap in r²SCAN with a U missed measured ones by 0.5 eV on average, and was about as often too wide as too narrow.", "r²SCAN+U can choose the wrong magnetic order, or give one to a crystal that really has none."], "caution": "The crystal's structure or ground state is in some doubt; see the notes after the results.", "structure": {"cell": {"a": 4.22, "b": 8.442, "c": 8.441}, "sites": [["Mg", "1a", 0, 0, 0], ["Mg", "1e", 0, 0.5, 0], ["Mg", "2o", 0.5, 0.2495, 0], ["Mg", "2p", 0.5, 0.2467, 0.5], ["Mg", "2s", 0.5, 0, 0.2511], ["Mg", "2t", 0.5, 0.5, 0.2481], ["Mg", "4u", 0, 0.2483, 0.2497], ["Ni", "1c", 0, 0, 0.5], ["Mn", "1g", 0, 0.5, 0.5], ["O", "1b", 0.5, 0, 0], ["O", "1d", 0.5, 0, 0.5], ["O", "1f", 0.5, 0.5, 0], ["O", "1h", 0.5, 0.5, 0.5], ["O", "2m", 0, 0.2488, 0], ["O", "2n", 0, 0.2444, 0.5], ["O", "2q", 0, 0, 0.248], ["O", "2r", 0, 0.5, 0.2431], ["O", "4v", 0.5, 0.25, 0.2508]], "relaxed_in": "r²SCAN+U (U = 2.4 eV on Ni and 1.7 eV on Mn)", "starting_structure": "a calculated one from the Materials Project"}, "values": {"mean_charges_e": {"Mg": 1.74, "Ni": 1.23, "Mn": 1.47, "O": -1.7}, "charges_of_unlike_sites_e": {"O1": -1.74, "O2": -1.59, "O3": -1.74, "O4": -1.64, "O5": -1.74, "O6": -1.61, "O7": -1.67, "O8": -1.7, "O9": -1.74}, "mean_basin_volumes_Å3": {"Mg": 4.5, "Ni": 8.7, "Mn": 8.9, "O": 13.8}}, "ground_state": {"method": "r²SCAN+U", "program": "our DFT code", "energy_above_hull_meV_per_atom": 7, "magnetic_order": "antiferromagnetic"}, "notes_on_the_results": {"notes": ["The remaining notes are on the crystal's structure and ground state.", "The lowest calculated mixture of competing phases rests on the fitted energy of Ni, with which that metal's compounds are usually off by 0.1 eV for each of its atoms, and seldom by over 0.3. Alloys and other metal-rich compounds of Ni are left out in r²SCAN+U, and one of them might lower the mixture."]}, "run_times": {"this_property": ["Our DFT code, r²SCAN+U single point with Bader charges (64 atoms, 96 k-points, spin-polarised): 88 s on 16 vCPUs (AMD EPYC)."]}}